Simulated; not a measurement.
{"formula": "BaGeO3", "space_group": "P-62m", "property": "electric field gradients and quadrupole couplings", "method": {"name": "r²SCAN", "program": "dft", "known_error": "In our tests on 74 crystals, 83 quadrupole couplings of various elements lay typically 10% from the measured ones, and within 25% four times in five, though small ones can be far off."}, "notes": ["The gradients are for atoms at rest. Vzz is the tensor's principal value of largest size. A coupling is the size of eQVzz/h, for the isotope's tabulated quadrupole moment Q (Stone, IAEA, INDC(NDS)-0833, 2021). A site's number counts its element's sites in the structure's order.", "The remaining notes are on the crystal's structure and ground state.", "The gap in r²SCAN is typically 20 to 30% too narrow, by our tests."], "caution": "The crystal's structure or ground state is in some doubt; see the notes after the results.", "structure": {"cell": {"a": 7.327, "c": 5.81}, "sites": [["Ba", "3f", 0.3365, 0, 0], ["Ge", "3g", 0.7412, 0, 0.5], ["O", "3g", 0.229, 0, 0.5], ["O", "6i", 0.6428, 0, 0.2316]], "relaxed_in": "r²SCAN", "starting_structure": "a calculated one from the Alexandria database"}, "values": {"sites": {"Ba": {"Vzz_1e21_V_per_m2": -7.87, "asymmetry": 0.15, "isotope": "137Ba", "quadrupole_coupling_size_MHz": 44.9, "highest_NQR_line_MHz": 22.5}, "Ge": {"Vzz_1e21_V_per_m2": -14.1, "asymmetry": 0.4, "isotope": "73Ge", "quadrupole_coupling_size_MHz": 66.7, "highest_NQR_line_MHz": 11.0}, "O1": {"Vzz_1e21_V_per_m2": 9.89, "asymmetry": 0.49, "Vzz_axis": "at right angles to c", "isotope": "17O", "quadrupole_coupling_size_MHz": 6.12, "highest_NQR_line_MHz": 1.76}, "O2": {"Vzz_1e21_V_per_m2": 8.99, "asymmetry": 0.06, "Vzz_axis": "towards a neighbouring Ge", "isotope": "17O", "quadrupole_coupling_size_MHz": 5.56, "highest_NQR_line_MHz": 1.67}}}, "ground_state": {"method": "r²SCAN", "program": "dft", "energy_above_hull_meV_per_atom": 77, "magnetic_order": "none"}, "notes_on_the_results": {"notes": ["By Löwdin's projections, O1's p orbital along the axis of Vzz holds 1.52 electrons, and the two across it 1.78 each on average; O2's p orbital along the axis of Vzz holds 1.52 electrons, and the two across it 1.76 each on average. These counts move charge from anions to cations, so they compare only between sites with like neighbours, and to about 0.03 electron. In our tests such counts followed large changes of a gradient, but not always those of about 10%.", "The remaining notes are on the crystal's structure and ground state.", "The crystal lies 77 meV per atom above another structure of this formula, one from OQMD in space group C2/c.", "Another structure of this formula, one from the Materials Project in space group P2_12_12_1, lies 62 meV per atom below the crystal."]}, "run_times": {"this_property": ["r²SCAN single point with electric field gradients (15 atoms, 175 k-points): 21 s on 4 vCPUs (Intel Xeon).", "r²SCAN single point (15 atoms, 175 k-points): 20 s on 4 vCPUs (AMD EPYC).", "Together these used 2.7 vCPU-minutes."]}}